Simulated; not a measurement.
{"formula": "Ta2Ru3Pd3", "space_group": "Pmmm", "property": "Mössbauer parameters", "of": {"nucleus": "99Ru"}, "method": {"name": "r²SCAN", "program": "dft", "known_error": "In our tests its isomer shifts missed 11 measured ones by 0.06 mm/s on average, of a range of 1.9."}, "notes": ["The parameters are for atoms at rest. Velocities are for the γ ray of 89.4 keV. The coupling is eQVzz, for the excited level's tabulated quadrupole moment Q of +231 mb (Stone, IAEA, INDC(NDS)-0833, 2021). A site's number counts its element's sites in the structure's order.", "The isomer shift is against Ru metal, from the density at the nucleus by a straight line that is fitted to the measured shifts of 11 sites. Four of those are complex ions, which we calculated in salts of our own choice. We haven't compared this nucleus's calculated couplings with measured ones.", "Spin–orbit coupling is left out, which can move the gradients at and beside Ta. In our tests it moved some heavy elements' by next to nothing, and Bi's in Bi₂Se₃ by over half."], "values": {"sites": {"Ru1": {"isomer_shift_mm_per_s": -0.06, "quadrupole_coupling_mm_per_s": -0.23, "Vzz_1e21_V_per_m2": -3.03, "asymmetry": 0.42, "Vzz_axis": "along b"}, "Ru2": {"isomer_shift_mm_per_s": -0.19, "quadrupole_coupling_mm_per_s": -0.36, "Vzz_1e21_V_per_m2": -4.62, "asymmetry": 0.01, "Vzz_axis": "along b"}, "Ru3": {"isomer_shift_mm_per_s": -0.08, "quadrupole_coupling_mm_per_s": 0.06, "Vzz_1e21_V_per_m2": 0.75, "asymmetry": 0.68, "Vzz_axis": "along c"}}, "mean_isomer_shift_mm_per_s": -0.11}, "structure": {"cell": {"a": 3.894, "b": 3.997, "c": 7.589}, "sites": [["Ta", "2q", 0, 0, 0.2439], ["Ru", "1b", 0.5, 0, 0], ["Ru", "1d", 0.5, 0, 0.5], ["Ru", "1e", 0, 0.5, 0], ["Pd", "1g", 0, 0.5, 0.5], ["Pd", "2t", 0.5, 0.5, 0.2497]], "relaxed_in": "r²SCAN", "starting_structure": "a calculated one from the Materials Project"}, "ground_state": {"method": "r²SCAN", "program": "dft", "energy_above_hull_meV_per_atom": 52, "magnetic_order": "none"}, "notes_on_the_results": {"notes": ["By Löwdin's projections, Ru1's d orbitals hold 7.32 electrons, and dxy + dx²−y² − (dxz + dyz)/2 − dz² is +0.03, with z along the axis of Vzz; Ru2's d orbitals hold 7.41 electrons, and dxy + dx²−y² − (dxz + dyz)/2 − dz² is +0.04, with z along the axis of Vzz; Ru3's d orbitals hold 7.31 electrons, and dxy + dx²−y² − (dxz + dyz)/2 − dz² is −0.11, with z along the axis of Vzz. These counts move charge from anions to cations, so they compare only between sites with like neighbours, and to about 0.03 electron. A positive imbalance makes Vzz more positive, but uneven p orbitals, which aren't counted, often outweigh it."]}, "run_times": {"this_property": ["r²SCAN single point with electric field gradients, 2 runs (8 atoms): 27 s (1,568 k-points) and 51 s (3,366 k-points) on 16 vCPUs (Intel Xeon).", "r²SCAN single point (8 atoms, 792 k-points): 70 s on 4 vCPUs (Intel Xeon).", "Together these used 25 vCPU-minutes."]}}